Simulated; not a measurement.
{"formula": "KNd2CuS4", "space_group": "Cmcm", "property": "Bader charges", "method": {"name": "r²SCAN, with Bader's analysis of the density", "program": "our DFT code", "known_error": "In our tests on ten compounds of lanthanides with 4f in the core, our DFT code's charge on the lanthanide was 0.03 to 0.08 e higher than VASP's, and no other element's differed by more."}, "notes": ["Sites are numbered by element in the order of the structure's list, and are given only where an element's atoms differ by 0.05 e or more.", "A Bader charge is not an oxidation state: in a salt it's usually smaller, and in an alloy it also counts how the atoms share the space.", "Our own script averages the atoms' charges, and gives any maximum of the density on a bond between two like atoms of a non-metal or metalloid to those atoms.", "The remaining notes are on the crystal's structure and ground state.", "Nd is calculated as trivalent, with its 4f electrons held in the core, so their moment and levels are left out. Its PAW file is pslibrary's, regenerated with an added f projector that was set by agreement with VASP.", "r²SCAN puts Cu's and Ag's filled d levels too high, so such a compound's gap is typically 0.6 to 1.1 eV too narrow, and can close."], "values": {"mean_charges_e": {"K": 0.84, "Nd": 1.94, "Cu": 0.44, "S": -1.29}, "charges_of_unlike_sites_e": {"S1": -1.38, "S2": -1.2, "S3": -1.28}, "mean_basin_volumes_Å3": {"K": 21.0, "Nd": 19.0, "Cu": 14.1, "S": 31.1}}, "structure": {"cell": {"a": 4.067, "b": 13.876, "c": 14.003}, "sites": [["K", "4c", 0, 0.1068, 0.25], ["Nd", "8f", 0, 0.3652, 0.0622], ["Cu", "4c", 0, 0.8371, 0.25], ["S", "4a", 0, 0, 0], ["S", "4c", 0, 0.4294, 0.25], ["S", "8f", 0, 0.2634, 0.6159]], "relaxed_in": "r²SCAN", "starting_structure": "a measured one from the Crystallography Open Database"}, "ground_state": {"method": "r²SCAN", "program": "our DFT code", "energy_above_hull_meV_per_atom": 0, "magnetic_order_without_4f_moments": "none"}, "run_times": {"this_property": ["Our DFT code, r²SCAN single point with Bader charges (16 atoms, 96 k-points): 35 s on 4 vCPUs (AMD EPYC)."]}}